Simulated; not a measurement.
{"step": "CH3NC(CH3)NCH* → CH2NC(CH3)NCH* + H*", "face": "CoAl(110)", "about": "Part of a network of reactions for the thermal atomic layer deposition of CoAl on itself. The slab was cut from the crystal at rev-vdW-DF2's lattice (a = 2.839 Å), and is 6.2 Å thick, with its lowest 50% of atoms held and Al and Co outermost. It's the face that NiAl and RhAl have lowest in rev-vdW-DF2, and its surface energy is 5% above that of CoAl's own lowest, (210), at the middle of the film's range of chemical potentials. In rev-vdW-DF2's tests of this slab with Cl, CO and an adatom, a finer k-mesh than the energies' moved an energy of adsorption by up to 0.02 eV (0.8%), a wider cell (where the site was the same) by 0.006 eV (0.3%), and more held layers by 0.04 eV (1.9%), where the percentages are of those energies' mean size. The clean slab has no moment in rev-vdW-DF2, but r²SCAN+rVV10 has a magnetic state that is 41 meV an atom lower, which isn't used.", "method": "Plane-wave PAW DFT in our DFT code. rev-vdW-DF2 made the structures and vibrations, from starts that learned potentials proposed, and r²SCAN+rVV10, optB88-vdW and RPBE are single points on those structures. optB88-vdW is close kin to rev-vdW-DF2, so their agreement shows little, and RPBE has no dispersion, so it binds large fragments too weakly. A star marks what is adsorbed. Each fragment is alone in its cell on a clean face, where a film that grows is crowded and rough. Energies are electronic, with no zero-point energy unless they say so. The slab is Al32Co32, with its lowest 32 atoms held, in a cell of 0.91 nm² by 25 Å, with a dipole correction. Its k-mesh is 2×2 shifted for structures and 3×3 shifted for energies, which are extrapolated from a Gaussian smearing of 0.2 eV. Each energy had a search for lower electronic states. rev-vdW-DF2's also tested for a magnet, and the other methods have spin only where it found one. Wavenumbers are with the slab held still, so by the reduced mass the stretch of a bond to one of its atoms is too low, by up to about half where that atom is much the lighter. Reactants and products are each at their lowest found, and apart, from runs that aren't among those timed here. Atoms count as bonded within 1.22 times the sum of their covalent radii plus 0.1 Å, and hollows of different stacking aren't told apart.", "search": "The learned potential PET-MAD began 18 scans and 40 guesses with the bonds half made, and refined the lowest, which it also tried at 24 other places. Another learned potential climbed from 32 copies of the lowest tops. DFT tried 2 of the lowest paths, and a lower one may exist. Moves between sites and conformers are taken to be faster than the step. One calculator jumped between all these structures, which is the likely cause of any warning on its trajectory's energy.", "known_errors": ["Against 15 barriers of small molecules on Ru, Rh, Ir and NiAl, derived from measurements (three are those of functionals that match molecular beams, one of them RPBE), the mean absolute error was 0.41 eV (46% of the mean size) in rev-vdW-DF2, 0.50 (55%) in r²SCAN+rVV10, 0.35 (39%) in optB88-vdW and 0.16 (18%) in RPBE. On average rev-vdW-DF2 put the 7 from the gas 0.56 eV (77%) too low, the 5 splittings on the surface 0.29 eV (31%) too low and the 3 recombinations 0.28 eV (22%) too high. In rev-vdW-DF2, 29 differences between them of over 0.2 eV (0.87 on average) were 58% off, and 86% had the right sign. So rev-vdW-DF2 missed our pass mark (0.2 eV and 25%, with differences under 50% off and 85% right in sign). RPBE met it. Trends between faces are barely tested. No measured case had a halogen, a precursor or a large ligand, or was on Mo or a silicide.", "A random 162 steps were searched again on PET-MAD alone, about three times as hard and from another seed. In rev-vdW-DF2 its top was over 0.1 eV lower (about 14% of a typical barrier) in 24, and that much higher in 11. Only 10 of the lower ones were converged saddles that lead to the products, and those were at most 0.5 eV lower.", "As a test of the program alone, VASP made r²SCAN+rVV10 single points on the same structures for 1099 steps of smaller fragments without spin. Its barriers differed from our DFT code's by a mean 0.004 eV (0.6% of their mean size), and by at most 0.03."], "outcome": "The top is a saddle that was converged on DFT's forces, with a negative curvature along its mode. DFT relaxations from its two sides gave the structures before and after it. Those could stop at 0.05 eV/Å, so either may be a shelf and no true minimum.", "top_above_the_reactants_eV": {"rev-vdW-DF2": 0.72, "r²SCAN+rVV10": 0.6, "optB88-vdW": 0.88, "RPBE": 1.09, "range": "0.49 eV, 60% of their mean size (0.28 eV without RPBE)"}, "reaction_energy_eV": {"rev-vdW-DF2": -0.18, "r²SCAN+rVV10": -0.35, "optB88-vdW": -0.03, "RPBE": 0.22, "range": "0.57 eV, 292% of their mean size (0.32 eV without RPBE)", "signs": "differ, but only by RPBE's"}, "rates": {"about": "By transition-state theory, at kT/h over the highest in free energy of the top and the two sides, with no tunnelling, diffusion or count of equivalent paths. Where two fragments meet, a constant is per site, and is to be multiplied by both coverages. The adsorbate's atoms vibrate harmonically on a rigid slab, with imaginary modes and those under 50 cm⁻¹ raised to that, which understates the entropy of what is loosely bound.", "°C": [200, 300, 400], "forward": {"rev-vdW-DF2_zero_point_change_to_the_top_eV": -0.16, "rev-vdW-DF2_prefactor_over_the_top_at_300_°C_per_s": "7.0e+11", "log10_rate_constant_per_s": {"rev-vdW-DF2": [5.8, 6.9, 7.7], "r²SCAN+rVV10": [7.1, 8.0, 8.6], "optB88-vdW": [4.2, 5.5, 6.5], "RPBE": [1.9, 3.7, 4.9], "range": [5.2, 4.3, 3.7], "range_without_RPBE": [2.9, 2.5, 2.1]}}, "backward": {"rev-vdW-DF2_zero_point_change_to_the_top_eV": 0.01, "rev-vdW-DF2_prefactor_over_the_top_at_300_°C_per_s": "6.1e+12", "log10_rate_constant_per_s": {"rev-vdW-DF2": [3.0, 4.8, 6.0], "r²SCAN+rVV10": [2.4, 4.3, 5.6], "optB88-vdW": [2.9, 4.7, 5.9], "RPBE": [3.3, 5.0, 6.2], "range": [0.9, 0.7, 0.6], "range_without_RPBE": [0.6, 0.5, 0.4]}}}, "in_rev-vdW-DF2": {"apart": {"CH3NC(CH3)NCH*": "C to 1 Al and 2 Co; N to 1 Al and 1 Co; N to 1 Al", "CH2NC(CH3)NCH*": "C to 2 Co; N to 1 Al and 1 Co (×2); C to 1 Co", "H*": "H to 2 Co"}, "along_the_path": {"before": {"eV_against_the_top_on_the_structures_mesh": -0.66, "parting_C10–H12_Å": 1.1, "bonded": "C to 2 Co; N to 1 Al and 1 Co; N to 1 Co"}, "top": {"eV_against_the_top_on_the_structures_mesh": 0.0, "parting_C10–H12_Å": 1.52, "bonded": "C to 2 Co; N to 1 Al and 1 Co (×2); C to 1 Co; H to 1 Co"}, "after": {"eV_against_the_top_on_the_structures_mesh": -0.79, "parting_C10–H12_Å": 2.61, "bonded": "C to 2 Co; N to 1 Al and 1 Co (×2); C to 1 Co; H to 1 Al and 2 Co"}}, "at_the_top": {"bonds_to_the_slab_Å": {"C1–Co(s)": [1.93, 2.04], "N3–Al(s)": [1.9], "N3–Co(s)": [2.08], "N9–Co(s)": [2.0], "N9–Al(s)": [2.25], "C10–Co(s)": [2.19], "H12–Co(s)": [1.51]}, "own_bonds_Å": {"C1–N3": 1.41, "N3–C4": 1.38, "C4–C5": 1.49, "C4–N9": 1.36, "N9–C10": 1.46}, "bader_charge_e": -1.48, "bader_charges_e": {"C1": -0.03, "N3": -1.4, "C4": 0.84, "C5": 0.02, "N9": -1.2, "C10": 0.19}, "work_function_eV": {"clean": 5.0, "with_it": 3.74}, "d_band_centre_of_the_bonded_atoms_when_clean_eV": -0.72, "largest_move_of_a_slab_atom_Å": 0.27, "wavenumbers_cm-1": "834i 84 130 158 203 241 289 296 324 330 365 465 490 527 545 647 735 767 824 934 988 1011 1106 1149 1199 1211 1286 1346 1367 1413 1422 1438 1941 2927 2935 2941 2990 3018 3037", "structure_Å": "C1 0.00 0.00 1.39; H2 -0.50 0.27 2.34; N3 0.56 -1.29 1.34; C4 0.44 -2.46 2.08; C5 -0.42 -2.54 3.29; H6 -0.71 -1.54 3.61; H7 -1.34 -3.12 3.08; H8 0.11 -3.04 4.12; N9 1.13 -3.49 1.53; C10 0.91 -4.86 1.99; H11 1.84 -5.31 2.37; H12 0.00 -5.89 1.32; H13 0.14 -4.91 2.78; Co(s) -0.91 -1.04 -0.10; Co(s) 0.57 1.12 -0.08; Al(s) 1.71 -1.16 -0.16; Al(s) -0.25 -3.44 -0.23; Co(s) 2.26 -3.56 -0.11; Co(s) 0.72 -5.74 0.00"}}, "run_times": ["a search for a fragment's poses with the learned potential PET-MAD (77 atoms): 496 s on 16 vCPUs (AMD EPYC).", "a search for a step's saddles with the learned potential PET-MAD (77 atoms): 859 s on 16 vCPUs (AMD EPYC).", "rev-vdW-DF2 search for a saddle and its ends in our DFT code, with the learned potential PET-MAD choosing the steps (77 atoms): 504 s on 16 vCPUs (Intel Xeon).", "rev-vdW-DF2 relaxation of a slab in our DFT code (64 atoms): 17 s on 16 vCPUs (AMD EPYC).", "rev-vdW-DF2 single point on a slab in our DFT code, with a search for lower electronic states, 3 runs (64 to 77 atoms): 11 to 869 s each on 16 vCPUs (AMD EPYC, Intel Xeon).", "r²SCAN+rVV10 single point on a slab in our DFT code, with a search for lower electronic states, 2 runs (64 to 77 atoms): 66 to 92 s each on 16 vCPUs (AMD EPYC).", "optB88-vdW single point on a slab in our DFT code, with a search for lower electronic states, 2 runs (64 to 77 atoms): 23 to 95 s each on 16 vCPUs (AMD EPYC, Intel Xeon).", "RPBE single point on a slab in our DFT code, with a search for lower electronic states, 2 runs (64 to 77 atoms): 18 to 31 s each on 16 vCPUs (AMD EPYC, Intel Xeon).", "searches for saddles and their ends with a learned potential, and not DFT (77 atoms): 23 s on one shared H100.", "rev-vdW-DF2 force constants of an adsorbate by finite differences in our DFT code, 3 runs (77 atoms): 218 to 314 s each on 16 vCPUs (AMD EPYC)."]}